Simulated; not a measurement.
{"formula": "Sc6CoCu5", "space_group": "Immm", "property": "Bader charges", "method": {"name": "r²SCAN, with Bader's analysis of the density", "program": "our DFT code", "known_error": "In our tests on over 100 crystals, our DFT code's and VASP's mean charges of an element differed by 0.01 e in the median, and by about 0.3 e at most, in perchlorates, where our DFT code's match a calculation with all the electrons."}, "notes": ["A Bader charge is not an oxidation state: in a salt it's usually smaller, and in an alloy it also counts how the atoms share the space.", "Our own script averages the atoms' charges, and gives any maximum of the density on a bond between two like atoms of a non-metal or metalloid to those atoms.", "Electrons between the atoms, as in an electride, count as an atom's unless the density has a maximum there.", "The remaining notes are on the crystal's structure and ground state.", "r²SCAN puts the magnetic metals Cr, Fe and Co too low in energy beside many of their compounds, so one that has been made can seem unstable, most of all where that element is among its competing phases.", "r²SCAN can give a metal moments that are too large, or that the real one lacks, and can choose the wrong order."], "structure": {"cell": {"a": 4.551, "b": 6.465, "c": 13.666}, "sites": [["Sc", "4g", 0, 0.2443, 0], ["Sc", "8l", 0, 0.2532, 0.3356], ["Co", "2b", 0, 0.5, 0.5], ["Cu", "2c", 0.5, 0.5, 0], ["Cu", "4i", 0, 0, 0.1645], ["Cu", "4j", 0.5, 0, 0.3343]], "relaxed_in": "r²SCAN", "starting_structure": "a calculated one from the Alexandria database"}, "values": {"mean_charges_e": {"Sc": 1.48, "Co": -1.58, "Cu": -1.46}, "mean_basin_volumes_Å3": {"Sc": 11.5, "Co": 22.1, "Cu": 22.0}}, "ground_state": {"method": "r²SCAN", "program": "our DFT code", "energy_above_hull_meV_per_atom": 11, "magnetic_order": "antiferromagnetic"}, "run_times": {"this_property": ["Our DFT code, r²SCAN single point with Bader charges (24 atoms, 288 k-points, spin-polarised): 4.5 min on 16 vCPUs (AMD EPYC)."]}}